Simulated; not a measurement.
{"formula": "Sr3Cu2FeO9", "space_group": "P-3m1", "property": "magnetic ground state among collinear orders", "method": {"name": "r²SCAN", "program": "dft", "known_error": "On oxides and halides that come out as metals without a U in our tests, it told rightly whether a magnet has a net moment or is an antiferromagnet in 25 of 44, and gave moments to 32 of 38 that have no magnetic order. Its competing phases and elements may have used any of our builds. Put on one zero, their energies agreed within 0.13 meV per atom in nine of ten, but about one magnetic run in fifty ended in another state."}, "notes": ["The moments are spins alone, and a site's is that within a sphere whose radius is about 0.4 of its atom's shortest bond.", "A label such as O2 counts that element's sites, in the structure's order.", "r²SCAN binds monovalent Cu in oxides too weakly against divalent Cu and the metal, by about 0.1 eV for each Cu atom in our test against measurement. So it makes Cu₂O unstable against CuO and Cu, though the real one is stable.", "Plain r²SCAN's moments in the antiferromagnetic metals that we tested were about right where the measured ones are large, but 1 to 2 μB too high where those are about 2 μB or less. Plain r²SCAN also gives moments, small or large, to many metals that have no magnetic order.", "Without a U, r²SCAN can turn an insulating oxide or halide with moments into a metal."], "caution": "Some of these results are doubtful; see the notes after them.", "values": {"magnetic_order": "antiferromagnetic", "kind_of_order_is_decided_in_this_method": true, "net_moment_μB_per_formula_unit": 0.0, "site_moments_μB": {"Cu": [0.6, -0.6], "Fe": [2.43, -2.43], "O2": [0.23, -0.23]}, "list_of_orders": [{"order": "the ground state's order (spins opposed in none of the Fe–Fe pairs at 5.41 Å and all at 6.63 Å)", "energy_meV_per_magnetic_atom": -6.2}, {"order": "parallel spins on Fe with Cu opposed (0.5 μB on Cu)", "energy_meV_per_magnetic_atom": -2.8}, {"order": "parallel spins (no moment on Cu)", "energy_meV_per_magnetic_atom": 0}, {"order": "spins opposed in 2/3 of the Fe–Fe pairs at 5.41 Å and none at 6.63 Å (0.1 μB on Cu)", "energy_meV_per_magnetic_atom": 6.6}]}, "structure": {"cell": {"a": 5.409, "c": 6.664}, "sites": [["Sr", "1a", 0, 0, 0], ["Sr", "2d", "1/3", "2/3", 0.3285], ["Cu", "2d", "1/3", "2/3", 0.8369], ["Fe", "1b", 0, 0, 0.5], ["O", "3e", 0.5, 0, 0], ["O", "6i", 0.1617, 0.8383, 0.6592]], "relaxed_in": "r²SCAN", "starting_structure": "a calculated one from the Alexandria database"}, "ground_state": {"method": "r²SCAN", "program": "dft", "energy_above_hull_meV_per_atom": 73}, "notes_on_the_results": {"notes": ["By their coarse meshes of k-points, the list's energies can be several meV off.", "Spins are opposed in all of the Cu–Cu pairs at 3.81 Å and in none of the Cu–Fe pairs at 3.85 Å. The spins form (001) layers 2.2 Å apart, three up and three down. The pairs that O bridges at over 140° are Cu–O–Cu at 3.81 Å (180°), all opposed; and Cu–O–Fe at 3.85 Å (179°), all parallel.", "This is the lowest state found from 19 collinear starts. The list's distances and energies, per Cu or Fe atom, are from rougher runs with fewer k-points, on the structure relaxed from parallel spins. With the two compared states relaxed and with the full k-points, this state lies 7.5 meV per Cu or Fe atom below the state whose large Fe spins are parallel. The list leaves out further states, from +6.7 up."]}}